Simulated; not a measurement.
{"formula": "LiOH", "space_group": "P4/nmm", "property": "relaxed structure and ground state", "method": {"name": "SCAN", "program": "VASP 6.6.1", "in_general": "The crystal is relaxed with density functional theory in VASP, a plane-wave PAW code, using SCAN, a meta-GGA functional, with spin. DFT starts from a learned potential's guess (PET-MAD or PET-OMat) where that lies near the starting structure, and from the starting structure too where the guess goes far. A few collinear magnetic orders are tried wherever a moment survives, and the relaxation keeps the starting symmetry unless such an order lowers it. All this is at 0 K, for perfectly ordered crystals, without zero-point energy, spin–orbit coupling, a Hubbard U or long-range dispersion forces. VASP gives the energies, forces and stresses, and our own optimiser moves the atoms and the cell, with the stress corrected for the finite cutoff."}, "structure": {"origin_choice": 2, "cell": {"a": 3.503, "c": 4.236}, "sites": [["Li", "2a", 0.75, 0.25, 0], ["O", "2c", 0.25, 0.25, 0.2001], ["H", "2c", 0.25, 0.25, 0.4266]], "relaxed_in": "SCAN", "starting_structure": "a measured one from the Crystallography Open Database", "before_relaxation": {"space_group": "P4/nmm", "origin_choice": 2, "cell": {"a": 3.546, "c": 4.334}, "sites": [["Li", "2a", 0.75, 0.25, 0], ["O", "2c", 0.25, 0.25, 0.1941], ["H", "2c", 0.25, 0.25, 0.4072]]}}, "values": {"volume_Å3_per_atom": 8.66, "density_g_per_cm3": 1.53, "formation_energy_eV_per_atom": -1.664, "band_gap_eV": 4.8, "least_direct_gap_eV": 4.8, "magnetic_order": "none"}, "measured": ["Measured at an unlisted temperature: a = 3.546 Å and c = 4.334 Å (Wyckoff, Crystal Structures, volume 1, 1963; COD 9008958). The relaxed volume is 4.6% smaller. In the measured cell, the relaxed fractional coordinates put every atom within 0.09 Å of its measured place."], "notes_on_the_results": {"notes": ["Relaxed LiOH: space group P4/nmm, 6 atoms in the primitive cell, 8.66 Å³ per atom, 1.53 g/cm³", "Neighbours: Li has 4 O at 1.95 Å [LiO₄, with angles of 101 and 128°]. O has 1 H at 0.96 Å and 4 Li at 1.95 Å. H has 1 O at 0.96 Å, and faces 4 O at 2.94 Å (O–H···O 123°, beyond van der Waals contact). The shortest Li–Li distance is 2.48 Å.", "The strongest bonds, judged by their lengths, form layers, and the shortest contact between those is H–H at 2.55 Å. Between atoms other than H it is O–O at 3.55 Å.", "Formation energy: −1.664 eV per atom, from bcc Li (space group Im-3m), O₂ molecules and H₂ molecules.", "Magnetism: no moments survive from a start with parallel spins.", "Band gap (SCAN): 4.80 eV, direct, at Γ."]}, "run_times": {"this_calculation": ["VASP, SCAN single point (6 atoms, 96 k-points, spin-polarised, light settings): 39 s on 4 vCPUs (Intel Xeon).", "The learned potential PET-OMat, finite-difference Hessian to precondition DFT's relaxation, 2 runs (6 atoms): 11 to 13 s each on 4 vCPUs (AMD EPYC).", "VASP, SCAN relaxation, 2 runs (6 atoms): 80 s (360 k-points, 3 steps) and 2.6 min (96 k-points, 8 steps) on 4 vCPUs (Intel Xeon).", "VASP, SCAN single point with band energies (6 atoms, 192 k-points, bands at 126 k-points): 82 s on 4 vCPUs (Intel Xeon).", "Together these used 25 vCPU-minutes."]}}